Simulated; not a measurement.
{"formula": "Y3RhZn8", "space_group": "R3m", "property": "electric field gradients and quadrupole couplings", "method": {"name": "r²SCAN", "program": "dft", "known_error": "In our tests on 74 crystals, 83 quadrupole couplings of various elements lay typically 10% from the measured ones, and within 25% four times in five, though small ones can be far off."}, "notes": ["The gradients are for atoms at rest. Vzz is the tensor's principal value of largest size. A coupling is the size of eQVzz/h, for the isotope's tabulated quadrupole moment Q (Stone, IAEA, INDC(NDS)-0833, 2021). A site's number counts its element's sites in the structure's order."], "caution": "Some of these results are doubtful; see the notes after them.", "structure": {"cell": {"a": 5.221, "c": 26.534}, "sites": [["Y", "3a", 0, 0, 0], ["Y", "3a", 0, 0, 0.126], ["Y", "3a", 0, 0, 0.5163], ["Rh", "3a", 0, 0, 0.6213], ["Zn", "3a", 0, 0, 0.3163], ["Zn", "3a", 0, 0, 0.8195], ["Zn", "9b", 0.1676, 0.8324, 0.9039], ["Zn", "9b", 0.1686, 0.8314, 0.3978]], "relaxed_in": "r²SCAN", "starting_structure": "a calculated one from the Alexandria database"}, "values": {"sites": {"Y1": {"Vzz_1e21_V_per_m2": null}, "Y2": {"Vzz_1e21_V_per_m2": -2.49, "asymmetry": 0.0}, "Y3": {"Vzz_1e21_V_per_m2": -3.05, "asymmetry": 0.0}, "Rh": {"Vzz_1e21_V_per_m2": 2.02, "asymmetry": 0.0}, "Zn1": {"Vzz_1e21_V_per_m2": -0.54, "asymmetry": 0.0, "Vzz_axis": "along c", "isotope": "67Zn", "quadrupole_coupling_size_MHz": 1.58, "highest_NQR_line_MHz": 0.474}, "Zn2": {"Vzz_1e21_V_per_m2": 4.15, "asymmetry": 0.0, "Vzz_axis": "along c", "isotope": "67Zn", "quadrupole_coupling_size_MHz": 12.2, "highest_NQR_line_MHz": 3.67}, "Zn3": {"Vzz_1e21_V_per_m2": 0.98, "asymmetry": 0.84, "Vzz_axis": "at 36° to its shortest bond (to Zn)", "isotope": "67Zn", "quadrupole_coupling_size_MHz": 2.9, "highest_NQR_line_MHz": 0.788}, "Zn4": {"Vzz_1e21_V_per_m2": -4.16, "asymmetry": 0.3, "Vzz_axis": "at right angles to c", "isotope": "67Zn", "quadrupole_coupling_size_MHz": 12.3, "highest_NQR_line_MHz": 3.62}}}, "ground_state": {"method": "r²SCAN", "program": "dft", "energy_above_hull_meV_per_atom": 91, "magnetic_order": "none"}, "notes_on_the_results": {"notes": ["In 10²¹ V/m², Vzz comes out as −0.51 (asymmetry 0.00) at Y1. That isn't given as a value, since it changes much with the k-points.", "At Y2, Y3 and Rh, a coarser mesh of k-points may change the gradient by up to a quarter, or by 0.04 × 10²¹ V/m² where it is small.", "Where the asymmetry is near 1, Vzz's sign and axis say little."]}, "run_times": {"this_property": ["r²SCAN single point with electric field gradients (12 atoms, 864 k-points): 22 s on 16 vCPUs (Intel Xeon).", "r²SCAN single point with electric field gradients (12 atoms, 500 k-points): 53 s on 4 vCPUs (Intel Xeon).", "Together these used 9.4 vCPU-minutes."]}}